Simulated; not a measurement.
{"formula": "CrSbSe3", "space_group": "Pnma", "property": "orbital make-up of the electronic states", "method": {"name": "r²SCAN+rVV10, with Löwdin's projections of the states", "program": "our DFT code", "known_error": "In our tests on 61 crystals, our DFT code and VASP agreed within 0.05 eV on a centre and 1 point on a share nine times in ten, but another choice of orbitals often changes a share by 10 to 60% of itself, and typically moves a centre by 0.1 eV, or by 0.3 for an early metal's d and 0.7 for a metal's p."}, "notes": ["Our DFT code projects the states on free atoms' orbitals, made orthogonal by Löwdin's method, and our own script averages over energy, so counts and shares are approximate.", "A shell's centre is the mean energy of the middle 80% of its filled states, over all its element's atoms, and its marks are the means around their 10% and 90% points. Its count includes its share of the bonds, so a formally empty shell has one too.", "Energies are from the valence-band top, and states are counted down to −17 eV. A shell may have gaps between its marks, so its centre is a mean and needn't be a level. Weight in a distant band can pull a mark far out, and the centre too.", "The shares of the highest filled and the lowest empty state are means over any states that are degenerate with them. Those within 0.3 eV can differ, since a flatter band nearby can outweigh that state.", "The rest of the states lies in shells that aren't named, such as most elements' outer s, or in no orbital, as between the atoms. Most metals' empty p shells aren't projected on, so their neighbours' counts and shares take in part of that weight.", "These states are calculated without spin–orbit coupling, which would split Sb 5p and Se 4p.", "The remaining notes are on the crystal's structure and ground state.", "Without a U, the gap in r²SCAN+rVV10 of a compound with moments on an open d shell can be several times too narrow.", "r²SCAN+rVV10 can choose the wrong magnetic order, or give one to a crystal that really has none."], "values": {"filled_shells": {"Cr 3d": {"electrons_per_atom": 4.7, "centre_eV": -2.09, "lower_mark_eV": -4.6, "upper_mark_eV": -0.9}, "Sb 5s": {"electrons_per_atom": 1.9, "centre_eV": -8.75, "lower_mark_eV": -13.2, "upper_mark_eV": -2.3}, "Sb 5p": {"electrons_per_atom": 2.5, "centre_eV": null, "lower_mark_eV": null, "upper_mark_eV": -1.6}, "Se 4p": {"electrons_per_atom": 4.5, "centre_eV": -2.91, "lower_mark_eV": -5.4, "upper_mark_eV": -0.9}}, "shares_within_0.3_eV_of_the_valence_band_top_percent": {"Se 4p": 73, "Cr 3d": 16, "Sb 5s": 4, "Sb 5p": 3, "the rest": 3}, "shares_within_0.3_eV_of_the_conduction_band_bottom_percent": {"Cr 3d": 39, "Se 4p": 28, "Sb 5p": 21, "Sb 5s": 1, "the rest": 11}, "shares_of_the_highest_filled_state_percent": {"Se 4p": 84, "Cr 3d": 12, "Sb 5s": 1, "the rest": 3}, "shares_of_the_lowest_empty_state_percent": {"Cr 3d": 39, "Sb 5p": 26, "Se 4p": 25, "the rest": 11}, "other_spins_edge_below_the_valence_band_top_eV": 0.3, "other_spins_edge_above_the_conduction_band_bottom_eV": 0.3, "top_and_bottom_have_opposite_spins": false}, "structure": {"cell": {"a": 9.248, "b": 3.802, "c": 13.365}, "sites": [["Cr", "4c", 0.1568, 0.25, 0.0442], ["Sb", "4c", 0.0295, 0.25, 0.6583], ["Se", "4c", 0.1729, 0.25, 0.4837], ["Se", "4c", 0.286, 0.25, 0.2128], ["Se", "4c", 0.4991, 0.25, 0.6076]], "relaxed_in": "r²SCAN+rVV10", "starting_structure": "a calculated one from the Materials Project"}, "ground_state": {"method": "r²SCAN+rVV10", "program": "our DFT code", "energy_above_hull_meV_per_atom": 0, "magnetic_order": "ferromagnetic"}, "notes_on_the_results": {"notes": ["Part of Sb 5p lies far down, among the s bands, which pull its lower mark down to −11.2 eV, and can pull its centre too, which comes out at −4.30 eV, so neither is given as a value."]}, "run_times": {"this_property": ["Our DFT code, r²SCAN+rVV10 single point with density of states (20 atoms, 96 k-points, 450-point k-mesh for the density of states, spin-polarised): 2.4 min on 16 vCPUs (AMD EPYC)."]}}